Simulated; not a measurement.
{"formula": "MgHfV2O6", "space_group": "P1", "property": "electronic permittivity and Born charges", "method": {"name": "HSE06 perturbation theory, with the ions held, on the structure from r²SCAN+U (U = 1 eV on V), in its magnetic order", "program": "dft", "known_error": "In our tests of HSE06 on 15 magnetic insulators, beside four in which it gave no value or didn't finish, the electronic permittivity was typically 6% from the measured one, and no crystal's mean error was much over 10%, except in two compounds of Eu, whose values were 20 and 51% too high."}, "notes": ["The indices and the reflectance, at normal incidence, hold well below the gap and above the vibrations, and the polarisability is by Clausius and Mossotti's relation. A single permittivity is a mean over directions, and the single index and the reflectance follow from the mean electronic permittivity. The principal indices are listed lowest first, and the birefringence is their spread.", "Tensors have x along a and y in the plane of a and b, and a Born tensor is that of the atom at its site's listed position, with a row for each direction of the field. An element's sites are numbered in the structure's order.", "The structure's stability wasn't tested in HSE06.", "The values leave out spin–orbit coupling.", "The remaining notes are on the crystal's structure and ground state.", "In our tests on oxides, the gap in r²SCAN with a U missed measured ones by 0.5 eV on average, and was about as often too wide as too narrow.", "r²SCAN+U can choose the wrong magnetic order, or give one to a crystal that really has none.", "With a U, an order of the d orbitals can distort a crystal far more than it really does."], "caution": "Some of these results are doubtful; see the notes after them.", "values": {"electronic_permittivity": 4.44, "refractive_index": 2.11, "principal_refractive_indices": [2.073, 2.11, 2.14], "birefringence": 0.067, "reflectance_below_the_gap": 0.127, "electronic_polarisability_Å3_per_formula_unit": 13.7, "electronic_permittivity_tensor": [[4.53, -0.07, 0.03], [-0.07, 4.49, 0.03], [0.03, 0.03, 4.31]], "born_charges_e": [{"site": "Mg", "mean": 2.22, "tensor": [[2.26, -0.03, -0.07], [-0.03, 2.19, -0.09], [0.01, 0, 2.21]]}, {"site": "Hf", "mean": 5.03, "tensor": [[5.24, -0.4, 0.11], [0.41, 5.42, 0.23], [-0.01, -0.05, 4.42]]}, {"site": "V1", "mean": 3.46, "tensor": [[3.72, 0.11, -0.04], [-0.78, 3.57, -0.2], [-0.14, -0.23, 3.1]]}, {"site": "V2", "mean": 3.69, "tensor": [[3.65, -0.37, 0.08], [-0.06, 3.39, 0.13], [0.32, 0.42, 4.03]]}, {"site": "O1", "mean": -2.33, "tensor": [[-2.77, -0.41, -0.23], [-0.42, -1.81, -0.44], [-0.22, -0.41, -2.43]]}, {"site": "O2", "mean": -2.45, "tensor": [[-2.64, 0.32, -0.95], [0.08, -2.47, 0.09], [-1.17, 0.21, -2.25]]}, {"site": "O3", "mean": -2.48, "tensor": [[-2.4, -0.03, 0.35], [-0.04, -2.78, -0.88], [0.36, -1.08, -2.27]]}, {"site": "O4", "mean": -2.34, "tensor": [[-1.63, -0.06, -0.28], [0.07, -3.05, 0.42], [-0.32, 0.59, -2.33]]}, {"site": "O5", "mean": -2.39, "tensor": [[-2.7, 0.19, 0.44], [0.13, -2.38, 0.69], [0.58, 0.6, -2.08]]}, {"site": "O6", "mean": -2.41, "tensor": [[-2.74, 0.69, 0.59], [0.64, -2.08, 0.04], [0.58, -0.05, -2.4]]}]}, "structure": {"cell": {"a": 5.138, "b": 5.165, "c": 5.505, "alpha": 91.07, "beta": 117.34, "gamma": 119.18}, "sites": [["Mg", "1a", 0, 0, 0], ["Hf", "1a", 0.0029, 0.501, 0.502], ["V", "1a", 0.584, 0.7991, 0.3756], ["V", "1a", 0.588, 0.2972, 0.8835], ["O", "1a", 0.0797, 0.4077, 0.1697], ["O", "1a", 0.1021, 0.1965, 0.6793], ["O", "1a", 0.4861, 0.9104, 0.6745], ["O", "1a", 0.4913, 0.0842, 0.185], ["O", "1a", 0.7654, 0.5913, 0.6681], ["O", "1a", 0.7646, 0.6843, 0.176]], "relaxed_in": "r²SCAN+U (U = 1 eV on V)", "starting_structure": "a calculated one from the Alexandria database"}, "ground_state": {"method": "r²SCAN+U", "program": "dft", "energy_above_hull_meV_per_atom": 71, "magnetic_order": "antiferromagnetic"}, "notes_on_the_results": {"notes": ["Where the gap without exact exchange is narrow or closed, as it is here, HSE06's electronic permittivity can be far off.", "The remaining notes are on the crystal's structure and ground state.", "The crystal's relaxation began in space group R3 with 10 atoms in the primitive cell, and didn't keep that symmetry.", "Against the structure on which the magnetic orders were first compared, the lowest one's relaxation strains the crystal by up to 1.3% and shifts atoms by up to 0.05 Å."]}, "run_times": {"this_property": ["HSE06 single point (20 atoms, 48 k-points, spin-polarised): 34 min on 16 vCPUs (Intel Xeon).", "HSE06 DFPT permittivity and Born charges with their ground state (20 atoms, 48 k-points, further k-points of its own for the field's response, spin-polarised): 20 min on 32 vCPUs (Intel Xeon).", "Together these used 19 vCPU-hours."]}}